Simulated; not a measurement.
{"formula": "MnRh2Zn", "space_group": "Fm-3m", "property": "optical response and colour of a metal", "method": {"name": "r²SCAN", "program": "dft", "known_error": "In our tests on 21 metals, its reflectance near 633 nm missed the measured one by 4 percentage points in the median, but by 19 to 28 in copper, TiN and AuAl₂, and in an earlier test by 38 in VN."}, "notes": ["The spectrum is that of independent particles, without local fields or spin–orbit coupling. The free electrons' damping isn't calculated, but taken as 0.1 eV. The transitions between bands are smeared by 0.1 eV, and their lifetimes, which would smooth peaks and dips, are left out.", "A reflectance is a flat surface's at normal incidence, and the colour is that of its mirror reflection in daylight. They and ε are means over polarisations. The film is free-standing and has that mean ε, and the sunlight is AM1.5G. The sphere is far smaller than the wavelength, and a value for a range is a mean over photon energy. The dip is the lowest clear local minimum from 390 to 750 nm, and its place is only rough.", "These are the figures of the magnetic order that is given, and can change much with that order. The plasma energy and colour can be far off if the moments are false. Its magnetic order, with its orbitals, has less symmetry than the structure, and so adds to any difference between polarisations. Domains, or warmth, would average that part out.", "The lowest plasmon is taken as the first energy at which ε₁ rises through zero with an ε₂ under 2, or under 5 if that zero is sharp.", "The remaining notes are on the crystal's structure and ground state.", "r²SCAN can give a metal moments that are too large, or that the real one lacks, and can choose the wrong order."], "caution": "The crystal's structure or ground state is in some doubt; see the notes after the results.", "values": {"unscreened_plasma_energy_of_free_electrons_eV": 4.31, "polarisation_of_plasmon_and_onset": "in the direction in which the crystal conducts best", "lowest_plasmon_eV": null, "interband_onset_eV": null, "reflectance_percent": {"450 nm": 53, "550 nm": 54, "633 nm": 56, "650 nm": 56}, "permittivity_at_633_nm": {"ε1": -0.88, "ε2": 23}, "dip_in_reflectance": {"wavelength_nm": 400, "reflectance_percent": 50}, "interband_ε2": {"0.5 eV": 70, "0.75 eV": 60, "1 eV": 45, "1.25 eV": 36, "1.5 eV": 22, "2 eV": 22, "3 eV": 15, "5 eV": 8.1}, "plasmonic_quality_−ε1/ε2_at_633_nm": 0.04, "colour_CIELAB": {"L*": 79, "a*": 2, "b*": 2, "C*": 2}, "sunlight_absorbed_by_an_opaque_piece_percent": 39, "daylight_through_a_10_nm_film_percent": 22, "width_of_hyperbolic_range_eV": null, "absorption_of_a_small_sphere_in_water_um2_per_um3": {"400 to 700 nm": 14, "700 to 1350 nm": 5.0}, "mean_interband_ε2_from_800_to_2500_nm": 46}, "structure": {"cell": {"a": 6.003}, "sites": [["Mn", "4a", 0, 0, 0], ["Rh", "8c", 0.25, 0.25, 0.25], ["Zn", "4b", 0.5, 0.5, 0.5]], "relaxed_in": "r²SCAN", "starting_structure": "a calculated one from the Open Quantum Materials Database"}, "ground_state": {"method": "r²SCAN", "program": "dft", "energy_above_hull_meV_per_atom": 0, "magnetic_order": "antiferromagnetic"}, "notes_on_the_results": {"notes": ["The free electrons' plasma energy is 4.31 eV (4.7 at 45° from b, 4.7 at 35° from a and 3.5 at 55° from c). The plasmon is given for light polarised in the direction in which the crystal conducts best. That polarisation's ε₁ first rises through zero at 1.83 eV, but with an ε₂ of 21 that is too damped to count as a plasmon. That polarisation has no plasmon up to 24 eV.", "For light polarised in the direction in which the crystal conducts best, the ε₂ of the transitions between bands is already over 1 at 0.3 eV, the lowest energy that is looked at, so no onset is given.", "At 633 nm, depending on the polarisation, the reflectance runs from 55 to 59%, a contrast of 4 points.", "The absorption of a small sphere of it in water has no strong, clear peak between 0.5 and 5 eV, but rises to 65 μm² per μm³ by 5 eV. The sphere's plasmon needs ε₁ near −3.5 and a small ε₂.", "From 0.51 eV to 1.10 eV, ε₁ is negative for one polarisation and positive for another, and that is the widest of several such stretches. But to count as hyperbolic it has to be larger in size than ε₂ in both, and no such range is 0.05 eV wide. Within that stretch it comes nearest at 0.72 eV, where ε is −33 + 71i at 35° from c and 18 + 58i at 55° from c.", "The order of its spins splits polarisations that the structure makes alike, so its contrast between polarisations and any hyperbolic range may owe something to that order, and aren't given as values.", "The remaining notes are on the crystal's structure and ground state.", "In its magnetic order, a distortion strains the crystal by up to 0.2%, which is averaged out in the structure that is given."]}, "run_times": {"this_property": ["r²SCAN single point with independent-particle optics (8 atoms, 864 k-points, 128 bands, k·p interpolation between the k-points, spin-polarised): 3.0 min on 4 vCPUs (AMD EPYC)."]}}